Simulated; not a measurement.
{"formula": "Ba2ZnIn3Ga4", "space_group": "P-4m2", "property": "relaxed structure and formation energy", "method": {"name": "r²SCAN", "program": "dft", "known_error": "On alloys and other crystals with few anions or none in our tests, it missed measured formation enthalpies by 0.05 eV per atom and volumes by 1.5% on average. Its competing phases and elements may have used any of our builds. Put on one zero, their energies agreed within 0.13 meV per atom in nine of ten, but about one magnetic run in fifty ended in another state."}, "notes": ["A learned potential took the relaxation's first steps, and DFT finished it. No distortion of lower symmetry was looked for, except any that an order of spins or orbitals brings, so the crystal may be unstable against one.", "The hull is built from a list of measured and predicted phases of these elements, in the same method. Most of those were relaxed by a learned potential and then loosely by DFT, which in a few left the potential's cell as it was.", "The states at the Fermi level are averaged over about 0.1 eV.", "A label such as In1 counts that element's sites, in the structure's order.", "Our list of phases has no other structure of this formula, so none was compared."], "structure": {"cell": {"a": 4.71, "c": 11.353}, "sites": [["Ba", "2g", 0, 0.5, 0.2473], ["Zn", "1a", 0, 0, 0], ["In", "1b", 0.5, 0.5, 0], ["In", "2g", 0, 0.5, 0.6322], ["Ga", "1c", 0.5, 0.5, 0.5], ["Ga", "1d", 0, 0, 0.5], ["Ga", "2g", 0, 0.5, 0.8737]], "relaxed_in": "r²SCAN", "before_relaxation": {"source": "a calculated one from the Alexandria database", "space_group": "P-4m2", "cell": {"a": 4.791, "c": 11.373}, "sites": [["Ba", "2g", 0, 0.5, 0.2479], ["Zn", "1a", 0, 0, 0], ["In", "1b", 0.5, 0.5, 0], ["In", "2g", 0, 0.5, 0.6325], ["Ga", "1c", 0.5, 0.5, 0.5], ["Ga", "1d", 0, 0, 0.5], ["Ga", "2g", 0, 0.5, 0.8751]]}}, "values": {"formation_energy_eV_per_atom": -0.453, "energy_above_hull_meV_per_atom": 41, "cohesive_energy_eV_per_atom": 2.86, "band_gap_eV": 0.0, "states_at_fermi_level_per_eV_per_atom": 0.35, "unenhanced_sommerfeld_coefficient_mJ_per_K2_per_mol_of_atoms": 0.82, "density_g_per_cm3": 6.35, "volume_Å3_per_atom": 25.19, "magnetic_order": "none", "dimensions_of_bonding": 3, "is_polar": false, "nearest_neighbours_Å": {"In–Ga": 2.74, "Zn–Ga": 2.76, "Ba–In": 3.6}, "neighbours": {"Ba": "6 In (4 at 3.60 and 2 at 3.67 Å), 8 Ga (4 at 3.60 and 4 at 3.71 Å) and 2 Zn at 3.67 Å", "Zn": "4 Ga at 2.76 Å, 4 In at 3.33 Å and 4 Ba at 3.67 Å [distorted cuboctahedron]", "In1": "4 Ga at 2.76 Å, 4 Zn at 3.33 Å and 4 Ba at 3.67 Å [distorted cuboctahedron]", "In2": "5 Ga (1 at 2.74 and 4 at 2.79 Å) and 4 Ba at 3.60 Å", "Ga1 and Ga2": "4 In at 2.79 Å, 4 Ga at 3.33 Å and 4 Ba at 3.71 Å", "Ga3": "3 In (1 at 2.74 and 2 at 2.76 Å), 2 Zn at 2.76 Å and 4 Ba at 3.60 Å"}, "lowest_mixture_of_other_formulas": [{"formula": "BaGa4", "space_group": "I4/mmm", "share_of_atoms": 0.5, "formation_energy_eV_per_atom": -0.509, "structure_is_from": "the Materials Project"}, {"formula": "BaZnIn3", "space_group": "I4mm", "share_of_atoms": 0.5, "formation_energy_eV_per_atom": -0.479, "structure_is_from": "the Materials Project"}], "energy_above_that_mixture_meV_per_atom": 41}, "notes_on_the_results": {"notes": ["The formation energy is relative to bcc Ba, hcp Zn, tetragonal In and α-Ga.", "No moments survive from a start with parallel spins."]}, "run_times": {"relaxation_and_ground_state": ["The learned potential PET-MAD, first guess at the structure, which DFT may not use (10 atoms): 10 s on 4 vCPUs (Intel Xeon).", "r²SCAN single point, 4 runs (10 atoms): from 14 s (128 k-points, light settings) to 24 s (128 k-points, spin-polarised, light settings) on 4 vCPUs (AMD EPYC), summing to 77 s.", "r²SCAN relaxation (10 atoms, 144 k-points, 4 steps): 27 s on 4 vCPUs (AMD EPYC).", "r²SCAN relaxation (10 atoms, 384 k-points, 5 steps): 15 s on 16 vCPUs (AMD EPYC).", "r²SCAN single point with band energies (10 atoms, 196 k-points, bands at 101 k-points): 15 s on 16 vCPUs (AMD EPYC).", "Together these used 16 vCPU-minutes."]}}